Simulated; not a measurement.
{"property": "capture of carriers at a defect's level", "host": "monoclinic HfO₂", "formula": "HfO2", "space_group": "P2_1/c", "defect": "Al on a site of Hf next to Al on a site of Hf", "symbol": "Al_Hf–Al_Hf", "level": "(-1/-2)", "method": "Every value is calculated by DFT, and not measured, in our plane-wave PAW DFT code. Each is under its method's name: the screened hybrid HSE06; DD-r²SCAN, which is r²SCAN with a share of 1/ε∞ = 0.22 of unscreened exact exchange; the middle-range hybrid HISS; or plain r²SCAN, whose gap is too narrow. The cell has 144 sites, on r²SCAN's lattice, with one mean-value k-point and smooth cutoffs centred on 510 eV (HSE06 and HISS) and 540 eV (DD-r²SCAN and r²SCAN). Each charge's start came from a search of many sites, shapes and spins in r²SCAN and HSE06, on an earlier build. HSE06 relaxed those starts. To find two states that a downhill path joins, one charge's structure is then given the other charge and relaxed. Each method relaxed both states at those spins, and followed each along the line through the minima, with closed shells kept unpolarised. Lower electronic states were searched for at both minima's structures, and not at the other points. The points take a looser SCF tolerance than the default, which moved a test's energy by under 0.2 meV. Where the carrier leaves its orbital on the defect, the difference of the two curves is extended as a straight line. Levels have Kumagai and Oba's correction (Phys. Rev. B 89, 195205), and count from that method's own band edges. The ions beyond the cell are added, as a second vibration that a point charge displaces, to the relaxation energies, Huang–Rhys factors, light, barriers and cross-sections. Cross-sections follow Alkauskas, Yan and Van de Walle (Phys. Rev. B 90, 075202), on each method's anharmonic curves. All take HSE06's electron–phonon coupling with the bands within 26 meV of the edge, uncorrected for the cell's charge, and a point charge's Sommerfeld factor at HSE06's harmonic mean mass. That analysis is by our own code. There is no spin–orbit coupling, dispersion term, vibrational entropy or narrowing of the gap by vibrations.", "lab_check": {"result": "This kind missed most of the marks that were set before it was compared with measurements. Only its levels passed. The figures are HSE06's, mostly for Si, Ge and GaN, and no gate oxide or silicon nitride was checked.", "levels": "Passed in HSE06 and DD-r²SCAN, and missed in the other two. 55 of 57 were found, and missed by 0.13 eV on average (10% of the gap), and by up to 0.67. DD-r²SCAN's missed by 0.13, HISS's by 0.18 and r²SCAN's by 0.28. Differences within a host missed by 0.14 eV, which is 90% of their mean size, though those over 0.2 eV had the right sign in 93% of pairs. The only three in oxides (Ga₂O₃ and ZnO) were all about 0.4 eV too shallow (34 to 71% of their depth). HSE06's gaps of GaN and AlN are 8% too narrow, and the other hybrids' 5 to 16% too wide. Oxides' gaps may be further off.", "relaxation_energies": "Missed. 20 were too large by 0.17 eV on average (53% of the measured mean), as an offset and not a factor, and the other hybrids' were larger still. In GaN about 0.07 eV of that comes from how the measured ones are defined. Changes within a host were good to 28%, and those over 0.1 eV had the right sign in 96% of pairs. Ten phonon energies were 37% too low, largely as they leave out the ions beyond the cell.", "light": "Missed. All 16 energies were too low, by 0.45 eV on average (17%; DD-r²SCAN's missed by 12% and HISS's by 11%) and by up to 1.3 in ZnO, though changes over 0.2 eV within a host all had the right sign. Ten widths in GaN were within 11% on average, but their order was unreliable.", "cross_sections": "Missed badly. 30 of 44 got a value. The 16 that release under three times their relaxation energy were off by a median factor of 10, and by up to 10⁵. The other 14 were off by a median factor of about 6,000, and by up to 10¹⁰ or more, nearly all too low, as were all 7 at attractive centres.", "barriers": "Missed. The cross-sections' own had a value for only 11, which missed by 0.02 eV on average, or as much as their size. Of the 16 classical barriers on the curves, 8 were under 0.1 eV, and the rest were 0.12 to 2.3 eV. So a high barrier or a small cross-section here doesn't show that the real capture is slow."}, "known_error": "A random sample, of 69 levels of 25 defects, was repeated in HSE06 in a cell about twice as large, at one k-point. In gaps over 2 eV the levels moved by 0.3% of the gap on average, the relaxation energies by 1.5% of their mean and the barriers by 5% of theirs. In narrower gaps those were 1.3%, 7% and 27%, the last mostly in a few cases. Cross-sections typically moved under twofold, but at worst by over 10⁵ (in Ge). By the later, fuller set of those repeats, about one in nine distances between the minima, and one in seven Huang–Rhys factors, moved by 10% or more. Searching 26 crossings in all coordinates changed their barriers by about 20% of their mean, and lowered 5 by over 0.1 eV. In a small cell, VASP's HSE06 repeated 172 sums of the two relaxation energies to 0.3% of their mean in the wider gaps, and to 0.5% in the narrower. In one more it ended in another electronic state, and was 55% higher. A barrier that rests on an extended curve is rough. Searching 61 defects again, with three times the random moves, found a lower state at 7 of their 183 stable charges (4%).", "definitions": "Q is the mass-weighted distance along the straight line from the higher charge's minimum (x = 0) to the lower's (x = 1). A charge's relaxation energy is its energy at the other's structure above its own minimum. Its phonon energy is from the cell's curvature along Q about that minimum, and its Huang–Rhys factor counts the phonons in its relaxation. A barrier on the curves is the least classical energy at which the two states meet, with the carrier at its band's edge. Tunnelling or a crossing off the line can make a real activation energy far lower, and a repulsive centre's field adds to it. Marcus's is (released − λ)²/4λ, for the mean relaxation energy λ, where the two are within twofold. A capture is inverted if it releases more than the final charge's relaxation energy. Light's energies are vertical ones, between the level and that band's edge. They're given where they lie in the gap and both charges keep the carrier on the defect, and don't show that it glows. A width is at half height, for a Gaussian. It takes one vibration along the line for all those in the cell, and so is narrower than they would give wherever soft and stiff ones both take part. A cross-section is for direct capture by many phonons alone, into one final structure, and is the coefficient over √(3kT/m), with the density-of-states mass. It leaves out capture through excited or hydrogen-like states, other vibrations, Auger capture and light, so a real one can be far larger. The carrier is taken to be in its band, though many oxides trap holes by themselves. A host's atom between the sites, with an empty site beside it, has sometimes just swung aside by about 1 Å, with its bonds whole. A small v is a vacancy.", "notes_with_values_in_HSE06_unless_they_name_another_method": ["In this host HSE06 traps a hole with no defect, about 0.11 eV from its band's edge. So a defect binds one only by as much as its level is deeper than that.", "Some of these results are doubtful; see the notes after them."], "band_gap_eV": {"HSE06": 5.72, "DD-r²SCAN": 6.58, "HISS": 6.58, "r²SCAN": 4.59}, "level_above_valence_band_eV": {"HSE06": 1.14, "DD-r²SCAN": 1.57, "HISS": 1.56, "r²SCAN": 0.52}, "distance_between_the_minima_u½Å": {"HSE06": 2.85, "DD-r²SCAN": 2.88, "HISS": 3.0, "r²SCAN": 2.55}, "longest_move_of_an_atom_Å": {"HSE06": 0.25, "DD-r²SCAN": 0.21, "HISS": 0.18, "r²SCAN": 0.21}, "part_of_each_relaxation_energy_from_ions_beyond_the_cell_eV": 0.28, "states": [{"charge": -1, "net_spin_μB": 1, "structure_in_HSE06": "One Al lies on a 7-fold site of Hf, with 5 O at 1.82 to 2.01 Å. One Al lies on a 7-fold site of Hf, with 6 O at 1.86 to 2.25 Å. Those two atoms are 4.20 Å apart.", "relaxation_is_a_rough_one_from_an_extended_curve_in": "HSE06, DD-r²SCAN and r²SCAN", "relaxation_energy_eV": {"HSE06": 1.14, "DD-r²SCAN": 1.21, "HISS": 1.29, "r²SCAN": 0.83}, "phonon_energy_meV": {"HSE06": 32, "DD-r²SCAN": 31, "HISS": 31, "r²SCAN": 28}, "Huang_Rhys_factor": {"HSE06": 30.0, "DD-r²SCAN": 33.0, "HISS": 36.0, "r²SCAN": 23.0}}, {"charge": -2, "net_spin_μB": 0, "structure_in_HSE06": "One Al lies on a 7-fold site of Hf, with 5 O at 1.85 to 2.02 Å. One Al lies on a 7-fold site of Hf, with 6 O at 1.87 to 2.23 Å. Those two atoms are 4.05 Å apart.", "relaxation_energy_eV": {"HSE06": 1.59, "DD-r²SCAN": 1.51, "HISS": 1.49, "r²SCAN": 1.25}, "phonon_energy_meV": {"HSE06": 36, "DD-r²SCAN": 35, "HISS": 34, "r²SCAN": 35}, "Huang_Rhys_factor": {"HSE06": 39.0, "DD-r²SCAN": 38.0, "HISS": 39.0, "r²SCAN": 31.0}}], "electron_capture": {"reaction": "Al_Hf–Al_Hf(-1) + e⁻ → Al_Hf–Al_Hf(-2)", "centre": "repulsive", "energy_released_eV": {"HSE06": 4.58, "DD-r²SCAN": 5.01, "HISS": 5.01, "r²SCAN": 4.07}, "Marcus's_barrier_eV": {"HSE06": 1.9, "DD-r²SCAN": 2.45, "HISS": 2.36, "r²SCAN": 2.21}, "emitted_light_eV": {"HSE06": 2.99, "DD-r²SCAN": 3.5, "HISS": 3.52, "r²SCAN": 2.82}, "its_width_at_0_K_eV": {"HSE06": 0.67, "DD-r²SCAN": 0.63, "HISS": 0.6, "r²SCAN": 0.6}, "absorbed_light_that_frees_the_carrier_eV": {"HISS": 6.31}, "direct_multiphonon_cross_section_at_300_K_cm²": {"HSE06": "under 1e-24", "DD-r²SCAN": "under 1e-24", "HISS": "under 1e-24", "r²SCAN": "under 1e-24"}, "in_HSE06": {"coupling_eV_per_u½Å": 0.0096, "coupling_taken_at": "Al_Hf–Al_Hf(-1)", "Sommerfeld_factor_at_300_K": 0.009}}, "hole_capture": {"reaction": "Al_Hf–Al_Hf(-2) + h⁺ → Al_Hf–Al_Hf(-1)", "centre": "attractive", "energy_released_eV": {"HSE06": 1.14, "DD-r²SCAN": 1.57, "HISS": 1.56, "r²SCAN": 0.52}, "barrier_rests_on_an_extended_curve_in": "HSE06, DD-r²SCAN, HISS and r²SCAN", "barrier_on_the_curves_eV": {"HSE06": 0.0, "DD-r²SCAN": 0.03, "HISS": 0.02, "r²SCAN": 0.03}, "Marcus's_barrier_eV": {"HSE06": 0.01, "DD-r²SCAN": 0.01, "HISS": 0.01, "r²SCAN": 0.07}, "emitted_light_eV": {"HISS": 0.27}, "absorbed_light_that_frees_the_carrier_eV": {"HSE06": 2.73, "DD-r²SCAN": 3.08, "HISS": 3.05, "r²SCAN": 1.77}, "doubts_on_the_cross_section": "The coupling along the line is very weak, as it is where symmetry forbids it, so other vibrations, or a band just past the edge, may carry the capture. An attractive centre often captures much faster through its hydrogen-like states.", "direct_multiphonon_cross_section_at_300_K_cm²": {"HSE06": 9.8e-16, "DD-r²SCAN": 4.5e-16, "HISS": 6.8e-16, "r²SCAN": 2.7e-16}, "its_range_among_the_hybrids_in_decades": 0.3, "in_HSE06": {"coupling_eV_per_u½Å": 0.001, "coupling_taken_at": "Al_Hf–Al_Hf(-1)", "Sommerfeld_factor_at_300_K": 30.0, "coefficient_at_300_K_cm³_per_s": 6.5e-09, "cross_section_cm²": {"150 K": 2.2e-15, "450 K": 5.8e-16}, "its_activation_energy_near_300_K_eV": -0.03}}, "agreement_between_methods": {"the_level_lies": {"in the gap's lower half": "HSE06, DD-r²SCAN, HISS and r²SCAN"}, "the_lower_barrier_on_the_curves_is": {"the hole's": "HSE06, DD-r²SCAN, HISS and r²SCAN"}, "the_electron's_capture_is": {"inverted": "HSE06, DD-r²SCAN, HISS and r²SCAN"}, "the_hole's_capture_is": {"inverted": "HSE06, DD-r²SCAN and HISS", "not inverted": "r²SCAN"}, "range_of_λ_among_the_hybrids_as_percent_of_its_mean": 2}, "atoms_in_HSE06": {"orbital_that_takes_the_carrier": "By Löwdin's projections at x = 0.5 and one k-point, which can make like atoms differ, it has 48% on O13 (mostly p) and 28% on O6 (mostly p), and 8% on the half of the atoms that is furthest from the defect.", "bonds_and_near_distances_that_change_most_Å_from_-1_to_-2": ["O6–O13 2.19 → 2.56", "O6–Hf1 2.292 → 2.108", "Hf2–O13 2.166 → 2.036", "Hf3–O13 2.192 → 2.082", "Hf4–O14 2.114 → 2.179", "Hf1–O15 2.092 → 2.152", "Hf3–O17 2.051 → 2.108"], "columns": "atom | place at x = 0, in Å from the defect's middle | move to x = 1, in Å | moments at x = 0 and 1, in μB | Bader charges likewise", "nearest_atoms": ["Al1 | 0.25 1.54 -1.40 | -0.03 -0.04 0.04 | 0.00 0.00 | 2.58 2.58", "Al2 | -0.25 -1.54 1.40 | -0.03 0.07 -0.06 | 0.00 0.00 | 2.59 2.59", "O1 | 1.12 2.94 -2.19 | -0.01 -0.02 0.01 | 0.00 0.00 | -1.49 -1.49", "O2 | 1.70 0.42 -1.16 | 0.01 -0.01 0.01 | 0.00 0.00 | -1.46 -1.46", "O3 | 1.25 -0.45 1.49 | 0.01 0.02 0.00 | 0.00 0.00 | -1.46 -1.46", "O4 | 0.35 -2.17 3.06 | -0.01 0.01 -0.03 | 0.00 0.00 | -1.45 -1.44", "O5 | 0.64 -2.94 0.47 | 0.01 0.03 -0.01 | 0.01 0.00 | -1.47 -1.47", "O6 | -1.15 -0.66 -0.02 | 0.04 0.24 -0.01 | 0.38 0.00 | -1.23 -1.49", "O7 | 0.80 2.14 0.38 | 0.00 0.00 0.00 | 0.00 0.00 | -1.44 -1.44", "O8 | -1.39 2.38 -0.60 | -0.01 0.06 0.00 | 0.01 0.00 | -1.50 -1.50", "O9 | -0.63 0.26 -2.67 | 0.01 -0.01 0.00 | 0.00 0.00 | -1.50 -1.50", "O10 | -1.86 -2.59 2.07 | -0.01 0.03 -0.02 | 0.00 0.00 | -1.48 -1.48", "O11 | -1.47 0.05 2.40 | 0.00 0.00 0.03 | 0.00 0.00 | -1.43 -1.43", "O12 | -1.24 2.73 -3.27 | -0.02 0.00 0.00 | 0.00 0.00 | -1.37 -1.37", "O13 | -1.75 -2.67 -0.64 | 0.02 -0.13 -0.06 | 0.50 0.00 | -1.04 -1.36", "Hf1 | -2.56 0.99 0.72 | 0.05 -0.01 -0.01 | 0.01 0.00 | 2.77 2.77", "Hf2 | 0.03 -3.63 -1.42 | -0.04 0.01 -0.01 | 0.01 0.00 | 2.77 2.75", "Hf3 | -2.63 -4.09 0.78 | 0.04 0.03 -0.06 | 0.01 0.00 | 2.77 2.77", "Hf4 | -2.17 -1.05 -1.90 | 0.04 -0.04 0.10 | 0.00 0.00 | 2.76 2.76", "O14 | -2.92 -0.41 -3.78 | 0.01 -0.01 0.05 | 0.00 0.00 | -1.37 -1.37", "O15 | -4.29 2.15 0.46 | 0.00 0.02 -0.02 | 0.00 0.00 | -1.36 -1.37", "O16 | -3.39 -4.78 -1.14 | -0.07 -0.09 0.01 | 0.03 0.00 | -1.35 -1.36", "O17 | -3.82 -5.60 1.48 | 0.00 0.01 0.00 | 0.00 0.00 | -1.36 -1.37"]}, "curves_in_HSE06": {"columns": "x | Q in u½Å | the cell's energy in eV above its own minimum, of Al_Hf–Al_Hf(-1) | of Al_Hf–Al_Hf(-2). Brackets mark a point that the curve leaves out, as one charge's electrons are changing their state there or before it, and a dash one that wasn't obtained.", "points": ["-1.44 | -4.10 | 2.627 | (7.993)", "-1.09 | -3.12 | 1.427 | 5.988", "-0.75 | -2.13 | 0.623 | 4.109", "-0.39 | -1.11 | 0.158 | 2.551", "0.00 | 0.00 | 0.000 | 1.305", "0.25 | 0.71 | 0.060 | 0.729", "0.50 | 1.43 | 0.228 | 0.322", "0.75 | 2.14 | 0.485 | 0.080", "1.00 | 2.85 | (0.735) | 0.000", "1.33 | 3.79 | (0.902) | 0.140", "1.68 | 4.80 | (1.363) | 0.602", "2.04 | 5.81 | (2.154) | 1.404", "2.41 | 6.86 | – | 2.605"]}, "host_crystal": {"primitive_cell_Å": ["5.1136 0.0000 -0.0068", "0.0000 5.1816 0.0000", "-0.8647 0.0000 5.2237"], "supercell_matrix": [[-1, 2, -1], [1, 2, 1], [2, -1, -1]], "nearest_image_Å": 12.4, "means_over_directions_in_r²SCAN": {"optical_permittivity": 4.55, "static_permittivity": 17.6, "mean_longitudinal_optical_phonon_meV": 83}, "masses_of_one_band_and_valley_in_HSE06": {"electron": {"density_of_states": 1.6, "harmonic_mean": 1.3}, "hole": {"density_of_states": 3.1, "harmonic_mean": 2.7}}}, "notes_on_the_results": {"notes_with_values_in_HSE06_unless_they_name_another_method": ["This Al_Hf–Al_Hf(-1) lies 0.06 eV above the lowest that was found at that charge, and so is metastable. The level between the two charges' lowest states is at 1.20 eV from the valence band's edge.", "Al_Hf–Al_Hf(-1) is never the lowest charge (a negative U), by at least 0.59 eV: 0 and -2 are equal at 1.79 eV from the valence band's edge."]}, "run_times": ["HSE06 relaxation and search for lower electronic states in our DFT code, 4 runs (144 atoms): 28 to 54 s each on one H100.", "HSE06 in our DFT code: both charges' relaxations, the points of both curves, and the searches for lower electronic states (144 atoms): 233 s on one H100.", "HSE06 relaxation of the perfect supercell, and band edges in the primitive cell, in our DFT code (144 atoms): 19 s on one H200.", "HSE06 electron–phonon couplings with the band edges in our DFT code (144 atoms): 156 s on one H100.", "DD-r²SCAN in our DFT code: both charges' relaxations, the points of both curves, and the searches for lower electronic states (144 atoms): 295 s on one H100.", "DD-r²SCAN relaxation of the perfect supercell, and band edges in the primitive cell, in our DFT code (144 atoms): 17 s on one H200.", "HISS in our DFT code: both charges' relaxations, the points of both curves, and the searches for lower electronic states (144 atoms): 284 s on one H100.", "HISS relaxation of the perfect supercell, and band edges in the primitive cell, in our DFT code (144 atoms): 49 s on one H200.", "r²SCAN in our DFT code: both charges' relaxations, the points of both curves, and the searches for lower electronic states (144 atoms): 1,174 s on 32 vCPUs (Intel Xeon 6975P-C).", "r²SCAN relaxation of the perfect supercell, and band edges in the primitive cell, in our DFT code (144 atoms): 20 s on 32 vCPUs (AMD EPYC)."]}